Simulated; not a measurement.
{"material": "amorphous Si₇₆Al₂₄ oxynitride with 72% N", "family": "silicate glasses and oxynitrides", "design": {"base": "Si", "second": "Al", "second_percent": 24, "third": null, "third_percent": 0, "fourth": null, "fourth_percent": 0, "nitrogen": 72}, "nominal_atomic_percent": {"Al": 10.07, "N": 41.78, "O": 16.25, "Si": 31.9}, "method": "One cell of this glass, which learned potentials quenched from the melt and DFT then relaxed. One cell's values scatter about the glass's. Springs kept the hot anions from pairing. So fast a quench leaves more disorder than a real glass has, and the composition may really crystallise or unmix. VASP then calculated the cells in r²SCAN+rVV10 at one k-point, without spin. A cell counts as relaxed if no force is over 0.15 eV/Å. A learned potential proposes how the ions follow a strain or a field, and directions in which it slides are pinned. That can leave one cell's modulus a fifth too high. The moduli are Voigt's averages, an upper bound. Neighbours are counted within 1.32 times the cation's usual distance to its three nearest anions, and their means are over the cations. The mean bond length averages each kind of bond's median. The formation energy is from the elements' crystals and molecules, whose runs had their own cutoff and k-meshes, with no correction. The electrons' responses are plain r²SCAN's. The spectrum is of independent electrons on a finer mesh, with the empty bands raised by HSE06's shift. Tauc's line is fitted where α is 30,000 to 200,000 per cm, and no gap is given where it ends well below the cells' lowest transitions. The index is at 633 nm, from ε∞ in a finite field, with that spectrum's dispersion.", "check_against_measurements": {"summary": "Against measurements on dense films and bulk glasses of oxides and oxynitrides, this method's mean error, and its root-mean-square error in a change, were: density 1% low and 5% (45 cases); Young's modulus 18% low and 21% (29 cases); index 1% high and 3% (34 cases); dielectric constant κ 3% low and 37% (76 cases); Tauc gap 13% low and 23% (31 cases, and 1 with no value). Over amorphous materials of all sorts, they were 1% high and 2% for 50 bond lengths, and 1% high and 13% for 53 coordination numbers. No formation energy or thermal conductivity was compared.", "properties": {"density": {"bar": "met", "least_change_taken_as_resolved": "12%"}, "Young's modulus": {"bar": "missed, with an error in a change of 21% (23% among films), against a bar of 11% and 64% for predicting no change", "least_change_taken_as_resolved": "26%"}, "refractive index": {"bar": "missed, with an error in a change of 4.1% among films, against a bar of 3.5% and 19% for predicting no change", "least_change_taken_as_resolved": "7%"}, "dielectric constant κ": {"bar": "missed, with an error in a change of 37% (45% among films), against a bar of 15% and 90% for predicting no change", "least_change_taken_as_resolved": "45%"}, "Tauc gap": {"bar": "missed, with an error in a change of 23%, against a bar of 9% and 39% for predicting no change", "least_change_taken_as_resolved": "26%"}, "mean bond length": {"bar": "missed, with an error in a change of 2.7% among films, against a bar of 2% and 22% for predicting no change", "least_change_taken_as_resolved": "4%"}, "mean coordination number": {"bar": "missed, with an error in a change of 13% (15% among films), against a bar of 10% and 69% for predicting no change", "least_change_taken_as_resolved": "17%"}}}, "atoms_in_the_cell": {"Al": 10, "N": 42, "O": 16, "Si": 32}, "density_g_per_cm3": 2.999, "youngs_modulus_gpa": 234.442, "mean_coordination": 4.048, "mean_bond_length_angstrom": 1.759, "formation_energy_ev_per_atom": -1.619, "bulk_modulus_gpa": 156.437, "shear_modulus_gpa": 93.76, "failures": [], "structure_from_the_learned_potential": {"cubic_cell_side_angstrom": 10.38, "positions_angstrom": {"Al": [[8.521, 0.039, 8.354], [9.12, 5.528, 8.53], [3.121, 9.652, 5.169], [9.881, 5.46, 5.746], [8.173, 3.882, 4.39], [2.678, 0.622, 1.484], [8.21, 7.005, 0.766], [5.591, 1.629, 7.657], [7.781, 2.974, 7.322], [9.96, 3.062, 0.302]], "N": [[9.479, 6.636, 9.972], [8.177, 8.582, 1.607], [7.331, 7.704, 5.24], [2.458, 4.351, 8.647], [4.683, 5.924, 9.553], [4.01, 9.954, 2.034], [3.035, 6.673, 7.3], [2.49, 0.144, 10.035], [10.201, 8.851, 3.527], [8.518, 6.373, 6.871], [1.993, 6.619, 10.198], [3.937, 2.496, 9.878], [6.721, 4.777, 5.154], [1.412, 6.209, 2.695], [0.791, 6.863, 5.343], [7.365, 8.983, 7.886], [9.056, 3.656, 6.032], [5.027, 3.977, 7.529], [2.69, 8.417, 3.843], [7.356, 4.737, 8.904], [7.606, 2.388, 3.524], [4.123, 3.798, 4.763], [3.884, 2.173, 2.237], [1.495, 3.258, 3.643], [4.003, 7.132, 1.608], [0.454, 5.35, 7.347], [7.53, 10.159, 4.694], [3.55, 1.742, 7.577], [8.216, 2.822, 0.742], [6.348, 2.252, 6.076], [5.779, 6.487, 7.089], [9.566, 9.161, 6.305], [8.74, 1.447, 7.3], [6.516, 0.664, 1.641], [1.945, 10.039, 6.6], [2.639, 1.292, 4.771], [0.784, 7.892, 8.142], [5.245, 0.293, 8.845], [0.352, 9.052, 0.539], [1.029, 2.477, 6.974], [10.129, 1.102, 4.831], [4.763, 8.892, 5.801]], "O": [[6.674, 6.269, 0.971], [7.966, 0.002, 9.993], [5.769, 3.718, 0.734], [5.56, 8.416, 3.339], [9.624, 4.922, 3.869], [0.026, 10.274, 8.561], [3.213, 4.59, 1.293], [10.037, 3.81, 9.054], [0.216, 4.152, 1.459], [6.791, 2.368, 8.799], [1.302, 0.725, 2.507], [5.324, 0.885, 4.086], [6.018, 8.571, 0.022], [0.352, 1.55, 0.107], [4.563, 8.304, 8.427], [9.133, 0.561, 2.109]], "Si": [[9.334, 9.88, 4.738], [9.669, 9.362, 1.942], [6.999, 6.206, 5.949], [6.823, 1.341, 4.644], [7.024, 3.409, 10.088], [2.585, 6.13, 1.394], [0.586, 9.328, 7.294], [4.017, 8.427, 2.747], [0.799, 0.103, 10.027], [1.081, 1.554, 3.856], [0.954, 3.894, 7.995], [1.171, 7.604, 3.854], [6.23, 8.876, 4.756], [3.704, 3.291, 8.372], [5.892, 9.149, 8.742], [8.236, 8.115, 6.684], [7.911, 1.682, 1.984], [5.418, 3.776, 5.732], [9.846, 2.115, 6.252], [2.248, 1.357, 6.507], [5.8, 5.324, 8.336], [3.195, 2.819, 3.9], [7.164, 9.677, 0.805], [4.201, 3.332, 0.955], [0.628, 4.62, 2.918], [1.367, 6.741, 6.933], [0.537, 7.556, 9.867], [3.017, 6.0, 8.934], [5.046, 0.796, 2.475], [4.475, 7.613, 6.961], [3.716, 0.901, 9.211], [5.282, 6.894, 0.496]]}}, "structure_relaxed_by_dft": {"cubic_cell_side_angstrom": 10.367, "positions_angstrom": {"Al": [[8.517, 0.042, 8.357], [9.122, 5.519, 8.508], [3.119, 9.641, 5.157], [9.867, 5.457, 5.737], [8.156, 3.884, 4.387], [2.668, 0.624, 1.479], [8.213, 6.983, 0.776], [5.582, 1.613, 7.635], [7.764, 3.0, 7.343], [9.948, 3.06, 0.292]], "N": [[9.475, 6.621, 9.956], [8.177, 8.56, 1.618], [7.326, 7.701, 5.225], [2.458, 4.344, 8.638], [4.686, 5.906, 9.54], [4.001, 9.939, 2.019], [3.033, 6.665, 7.288], [2.49, 0.133, 10.023], [10.196, 8.848, 3.527], [8.506, 6.362, 6.856], [1.994, 6.61, 10.187], [3.91, 2.491, 9.869], [6.703, 4.78, 5.131], [1.407, 6.204, 2.689], [0.79, 6.852, 5.33], [7.369, 8.967, 7.886], [9.04, 3.657, 6.026], [5.015, 3.982, 7.503], [2.691, 8.407, 3.838], [7.356, 4.709, 8.861], [7.594, 2.391, 3.519], [4.102, 3.812, 4.758], [3.877, 2.17, 2.247], [1.484, 3.26, 3.651], [4.005, 7.111, 1.609], [0.456, 5.343, 7.338], [7.521, 10.152, 4.688], [3.555, 1.738, 7.563], [8.205, 2.823, 0.737], [6.335, 2.257, 6.067], [5.775, 6.48, 7.071], [9.555, 9.152, 6.296], [8.71, 1.455, 7.305], [6.51, 0.66, 1.646], [1.937, 10.03, 6.585], [2.637, 1.291, 4.766], [0.784, 7.881, 8.128], [5.239, 0.282, 8.82], [0.352, 9.041, 0.537], [1.022, 2.474, 6.971], [10.11, 1.106, 4.832], [4.76, 8.88, 5.79]], "O": [[6.678, 6.246, 0.958], [7.963, 10.36, 9.994], [5.754, 3.705, 0.736], [5.556, 8.412, 3.327], [9.604, 4.925, 3.864], [0.025, 10.263, 8.55], [3.2, 4.577, 1.291], [10.014, 3.806, 9.037], [0.215, 4.138, 1.461], [6.746, 2.359, 8.798], [1.298, 0.726, 2.505], [5.316, 0.877, 4.083], [6.011, 8.552, 0.039], [0.37, 1.558, 0.097], [4.569, 8.282, 8.424], [9.127, 0.569, 2.109]], "Si": [[9.317, 9.87, 4.733], [9.665, 9.355, 1.941], [6.992, 6.205, 5.93], [6.814, 1.345, 4.64], [7.007, 3.398, 10.076], [2.582, 6.118, 1.393], [0.585, 9.315, 7.285], [4.011, 8.414, 2.735], [0.802, 0.1, 10.014], [1.074, 1.556, 3.857], [0.956, 3.891, 7.989], [1.169, 7.601, 3.846], [6.224, 8.872, 4.745], [3.705, 3.289, 8.359], [5.895, 9.134, 8.744], [8.232, 8.104, 6.676], [7.899, 1.686, 1.98], [5.404, 3.783, 5.719], [9.819, 2.114, 6.257], [2.242, 1.359, 6.502], [5.794, 5.317, 8.314], [3.189, 2.817, 3.894], [7.162, 9.654, 0.822], [4.185, 3.318, 0.958], [0.627, 4.621, 2.919], [1.368, 6.729, 6.916], [0.538, 7.547, 9.85], [3.022, 5.992, 8.927], [5.035, 0.789, 2.473], [4.472, 7.604, 6.951], [3.713, 0.892, 9.196], [5.28, 6.874, 0.497]]}}, "run_times": ["melt and quench on the learned potential PET-MAD-S 1.6 (with VASP's single points, to correct its pressure), 6 runs (98 to 100 atoms): 5,933 to 7,920 s each on 4 vCPUs (AMD EPYC).", "r²SCAN+rVV10 relaxation in VASP, 6 runs (98 to 100 atoms): 166 to 1,343 s each on 16 vCPUs (AMD EPYC).", "r²SCAN response to a field in VASP, with no result: 355 s on 16 vCPUs (AMD EPYC).", "r²SCAN+rVV10 elastic constants in VASP, 6 runs (98 to 100 atoms): 457 to 1,428 s each on 16 vCPUs (AMD EPYC, Intel Xeon).", "HSE06 levels in VASP, 4 runs (98 to 100 atoms): 102 to 1,617 s each on 16 vCPUs (AMD EPYC, Intel Xeon).", "r²SCAN optical spectrum in VASP, 4 runs (98 to 100 atoms): 340 to 830 s each on 16 vCPUs (AMD EPYC, Intel Xeon).", "r²SCAN response to a field in VASP, 3 runs (98 to 100 atoms): 431 to 857 s each on 16 vCPUs (AMD EPYC, Intel Xeon).", "r²SCAN+rVV10 force constants in VASP, 3 runs (98 to 100 atoms): 403 to 934 s each on 16 vCPUs (AMD EPYC)."]}